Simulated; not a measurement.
{"formula": "AgVO3", "space_group": "Cm", "property": "point defect", "of": {"defect": "Si on V's site", "site": ["V", "2a", 0.8719, 0, 0.3021]}, "method": {"name": "r²SCAN supercell at one k-point, searched from several starting structures in PBEsol, relaxed in VASP, given its energies by single points in our DFT code, corrected for its size, and set against HSE06's band edges", "program": "VASP 6.6.1 for the supercells' structures, with our DFT code for their energies, our DFT code for the band edges and the permittivity, and pydefect 0.10.1 for the correction", "known_error": "Twenty-four acceptors' levels were 0.26 eV from measured ones on average, and mostly too deep, and localised holes were up to 0.8 eV too deep; formation energies were 0.5 eV off for Schottky and Frenkel pairs, nearly all in halides, and a like calculation of neutral oxygen vacancies was 0.8 eV off. All those tests but the oxygen vacancies' had VASP's energies for the supercells, and not our DFT code's. The cells weren't relaxed again in our DFT code, which would usually change the energies only slightly. A capture's relaxation and emission peak are more sensitive to that."}, "notes": ["The remaining notes are on the crystal's structure and ground state.", "r²SCAN puts Cu's and Ag's filled d levels too high, so such a compound's gap is typically 0.8 to 1.5 eV too narrow, and can close."], "caution": "Some of these results are doubtful; see the notes after them.", "values": {"host_band_gap_eV": 2.85, "stable_charges": [1, 0, -1], "transition_levels": [{"charges": "+1/0", "above_valence_band_eV": null, "below_conduction_band_eV": null}, {"charges": "0/-1", "above_valence_band_eV": 0.81, "below_conduction_band_eV": 2.04, "kind": "hole localised at the defect"}], "formation_energy_with_fermi_level_at_valence_band_top_eV": {"+1": null, "0": 2.54, "-1": 3.35}, "formation_energy_with_fermi_level_in_mid_gap_eV": 1.93, "growth_for_these_energies": {"chemical_potentials_from_elements_at_0_K_eV": {"Si": -6.95, "V": -6.1}, "in_equilibrium_with": ["elemental Ag", "solid AgV₃O₈ from the Materials Project", "solid SiO₂ from the Materials Project"]}, "unpaired_electrons": {"+1": null, "0": 1, "-1": 0}, "capture_of_a_carrier": {"charge_before": 0, "captures": "electron", "zero_phonon_line_eV": 2.04, "relaxation_energy_eV": 0.44, "mean_phonon_energy_meV": 63, "huang_rhys_factor": null, "classical_barrier_to_nonradiative_capture_eV": 1.47, "emission_peak_if_radiative_eV": 1.6, "emission_width_at_300_K_eV": 0.43}}, "structure": {"cell": {"a": 18.106, "b": 3.553, "c": 8.012, "beta": 104.64}, "sites": [["Ag", "2a", 0, 0, 0], ["Ag", "2a", 0.0988, 0, 0.7311], ["Ag", "2a", 0.2973, 0, 0.9079], ["Ag", "2a", 0.5508, 0, 0.3697], ["V", "2a", 0.2294, 0, 0.4303], ["V", "2a", 0.4205, 0, 0.6383], ["V", "2a", 0.6772, 0, 0.0944], ["V", "2a", 0.8719, 0, 0.3021], ["O", "2a", 0.1428, 0, 0.4645], ["O", "2a", 0.2005, 0, 0.1529], ["O", "2a", 0.2894, 0, 0.6247], ["O", "2a", 0.3601, 0, 0.3651], ["O", "2a", 0.4279, 0, 0.8517], ["O", "2a", 0.5129, 0, 0.6302], ["O", "2a", 0.5852, 0, 0.104], ["O", "2a", 0.6712, 0, 0.8814], ["O", "2a", 0.7389, 0, 0.3607], ["O", "2a", 0.8126, 0, 0.1024], ["O", "2a", 0.8989, 0, 0.575], ["O", "2a", 0.9587, 0, 0.27]], "relaxed_in": "r²SCAN", "starting_structure": "a calculated one from the Materials Project"}, "ground_state": {"method": "r²SCAN", "program": "our DFT code", "energy_above_hull_meV_per_atom": 0, "magnetic_order": "none"}, "notes_on_the_results": {"notes": ["Charges from +1 to −1 were calculated, in a supercell of 80 atoms whose images lie 10.5 Å apart. There, at one mean-value k-point, away from Γ, VASP relaxed twelve defect structures with PBEsol, and then, with r²SCAN, the best at each charge that the defect held. A relaxation stops, often at its first step in the second functional, once it is predicted to gain under 4 meV more in the first or 8 meV in the second, and that gain is counted. One that runs out of steps may have up to 50 meV left. The size correction (after Kumagai and Oba) uses a static permittivity of 11 to 22 by axis. Of three sites it is on the one that is lowest at a charge of −1, by 0.00 and 0.20 eV in PBEsol. Its other charges were started only there, and on another site its levels may differ. Of the four sites that V has, only three were calculated.", "Aligned by the mean electrostatic potential, HSE06's valence-band top lies 0.70 eV below r²SCAN's, and its conduction-band bottom 0.45 eV above r²SCAN's, whose gap is 1.70 eV with the supercell's settings. Unless it is said below, a deep level stays put while those edges move, so its depth changes by that edge's shift.", "The formation energies and levels are from single points in our DFT code with r²SCAN, at the same k-point, on the structures that VASP relaxed: the perfect cell's and the defect's at charges of +1, 0 and −1, and also as the trapped hole distorts it. The elements' energies are our DFT code's too, as the chemical potentials are. The structures, the spins, the orbitals that decide which states count and the relaxation that follows a capture are VASP's. So are r²SCAN's own gap and band edges above, and the energy by which the perfect crystal traps a carrier, which therefore compares only roughly with the energies here.", "The level (+1/0) isn't settled, since if the localised hole comes out too deep, it comes out too near the valence band. At the level (0/−1) the hole is localised on a single Ag (one with 6 O neighbours). Its energy is taken from the orbital that it empties, in the distorted cell with that orbital filled, since r²SCAN would spread it out, and moves with the valence-band top from r²SCAN to HSE06.", "At a charge of −1, it has 5 O at 1.63 to 1.85 Å, where V had 4 O at 1.66 to 1.87 Å. At a charge of +1, it has 6 O at 1.74 to 1.81 Å, where V had 4 O at 1.66 to 1.87 Å, and lies 0.5 Å off the site, and two O have formed a bond of 1.57 Å. At a charge of 0 the defect has the localised hole. 52% of its orbital is on one Ag, with 12% on one O nearby. The Ag's 6 bonds to O, of 2.33 to 2.45 Å, change by between −0.19 and +0.07 Å.", "By these energies the crystal can't form from O₂ at 1000 K and 1 bar (−1.10 eV for O), so the growth that needs the least of that gas is taken, whether or not it is the best.", "At a charge of 0 the defect can capture an electron from the conduction-band bottom, which frees 2.04 eV. The atoms then move, by 2.9 amu^½ Å in mass-weighted distance, and give 0.44 eV to phonons, so the emission peaks at 1.60 eV. Of that relaxation, 0.16 eV is the correction for the cell's size, mostly for the ions' polarisation beyond it. The motion and its forces are only those within the cell. By the forces that set off that motion, the phonons' mean energy is 63 meV, and so the Huang–Rhys factor is 6.9. That makes the band 0.39 eV wide at half its height in the cold, and 0.43 eV at 300 K. The two states' parabolas cross 1.5 eV up, which is the classical barrier to capture without light. Any error in HSE06's gap passes into these energies. Stiff modes rule the phonons' mean energy, and far softer ones the atoms' motion, so that Huang–Rhys factor can't be trusted. In our tests in GaN, this method's emission peaks were 0.15 to 0.9 eV too low.", "By this method a hole also traps itself in the perfect crystal, by perhaps 0.25 eV, so no more than the rest of its depth binds it to the defect.", "The charge 0 is stable by only 0.20 eV, which is within this method's error, so it may not be stable at all. This Si has no valence electron left to give once the defect's charge is −1, so at +1 the further holes are on the host's atoms. Only the nearest neighbours are listed, so longer bonds may be left out. In such a compound of V, HSE06's gap may be too wide as well as too narrow, and the levels' depths err with it. The edges' error also passes into the formation energies of charged states, and of those with a shallow or localised carrier.", "With two or more holes, this defect may have a lower structure than the search found, since two O atoms can then bond, and not every pair was tried. So the values that this is likeliest to change aren't given, and the others are for the structures that were found."]}, "run_times": {"this_property": ["Our DFT code, r²SCAN single point, 6 runs: from 25 s (20 atoms, 60 k-points) to 2.5 min (80 atoms, 1 k-point, spin-polarised) on 4 vCPUs, summing to 7.2 min.", "Our DFT code, HSE06 single point with band energies (20 atoms, 60 k-points, bands at 4 k-points): 3.6 min on 16 vCPUs (AMD EPYC).", "Our DFT code, r²SCAN single point with band energies, 2 runs (20 atoms, 96 k-points): 27 s (bands at 4 k-points) and 84 s (bands at 14 k-points) on 4 vCPUs.", "Our DFT code, r²SCAN DFPT Γ-point phonons, permittivity and Born charges with their ground state (20 atoms, 80 k-points, further k-points of its own for the field's response): 7 s on one H100 GPU.", "pydefect, finite-size charge corrections, 22 runs: 2 to 5 s each on 4 vCPUs, summing to 61 s.", "Its runs, timed or not, include those on the perfect crystal, and any on an element, but not those behind its hull of competing phases."]}}